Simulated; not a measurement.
{"formula": "Co5Ni4Pt", "space_group": "P1", "property": "magnetic ground state among collinear orders", "method": {"name": "r²SCAN", "program": "dft", "known_error": "On metals of V to Ni other than oxides and halides in our tests, it told rightly whether a magnet has a net moment or is an antiferromagnet in 82 of 96, made strong magnets' net moments 14% too large on average, and gave moments to 13 of 22 that have no magnetic order. Its competing phases and elements may have used any of our builds. Put on one zero, their energies agreed within 0.13 meV per atom in nine of ten, but about one magnetic run in fifty ended in another state."}, "notes": ["The moments are spins alone, and a site's is that within a sphere whose radius is about 0.4 of its atom's shortest bond.", "A label such as Co1 counts that element's sites, in the structure's order.", "The values with spin–orbit coupling rest on a further run, with no atom moved and the spins started along c. All the others leave it out.", "Moments that are too large can reverse the polarisation's sign, as they do in iron.", "r²SCAN puts the magnetic metals Cr, Fe and Co too low in energy beside many of their compounds, so one that has been made can seem unstable, most of all where that element is among its competing phases.", "In our tests r²SCAN made most magnetic metals' net moments too large, a few by over half. A weak moment can be several times too large, and even a large one may not be real."], "caution": "Some of these results are doubtful; see the notes after them.", "values": {"magnetic_order": "ferromagnetic", "kind_of_order_is_decided_in_this_method": true, "net_moment_μB_per_formula_unit": 12.56, "magnetisation_T": 1.31, "site_moments_μB": {"Co1": 1.99, "Co2": 2.04, "Co3": 1.99, "Co4": 2.01, "Co5": 2.0, "Ni1": 0.8, "Ni2": 0.76, "Ni3": 0.78, "Ni4": 0.77, "Pt": 0.37}, "spin_polarisation_at_fermi_level_percent": -70, "with_spin_orbit": {"sizes_of_spin_moments_μB": {"Co": 2.0, "Ni": 0.77, "Pt": 0.37}, "net_spin_moment_μB_per_formula_unit": 12.54}, "without_it_on_the_same_k_points": {"sizes_of_spin_moments_μB": {"Co": 2.01, "Ni": 0.78, "Pt": 0.37}, "net_spin_moment_μB_per_formula_unit": 12.58}, "list_of_orders": [{"order": "parallel spins", "energy_meV_per_magnetic_atom": 0}, {"order": "spins opposed in none of the Co1–Ni3 pairs at 2.41 Å, none of the Co5–Ni2 pairs at 2.43 Å, none of the Co2–Co3 pairs at 2.43 Å, none of the Co2–Co5 pairs at 2.43 Å and all of the Co4–Ni2 pairs at 2.55 Å (0.4 to 0.8 μB on only 3/4 of the Ni)", "energy_meV_per_magnetic_atom": 59}, {"order": "spins opposed in all of the Co1–Ni3 pairs at 2.41 Å, none of the Co5–Ni2 pairs at 2.43 Å, none of the Co2–Co3 pairs at 2.43 Å, none of the Co2–Co5 pairs at 2.43 Å, none of the Co4–Ni4 pairs at 2.47 Å and none of the Co4–Ni2 pairs at 2.55 Å", "energy_meV_per_magnetic_atom": 91}]}, "structure": {"cell": {"a": 4.341, "b": 4.353, "c": 6.636, "alpha": 103.17, "beta": 108.72, "gamma": 99.33}, "sites": [["Co", "1a", 0, 0, 0], ["Co", "1a", 0.0116, 0.511, 0.5222], ["Co", "1a", 0.415, 0.7086, 0.9049], ["Co", "1a", 0.6035, 0.2931, 0.1016], ["Co", "1a", 0.8014, 0.4031, 0.8044], ["Ni", "1a", 0.2091, 0.1067, 0.7094], ["Ni", "1a", 0.416, 0.2169, 0.4181], ["Ni", "1a", 0.6166, 0.8126, 0.616], ["Ni", "1a", 0.8159, 0.9244, 0.3159], ["Pt", "1a", 0.2098, 0.6075, 0.211]], "relaxed_in": "r²SCAN", "starting_structure": "a calculated one from the Alexandria database"}, "ground_state": {"method": "r²SCAN", "program": "dft", "energy_above_hull_meV_per_atom": 45}, "notes_on_the_results": {"notes": ["By their coarse meshes of k-points, the list's energies can be several meV off.", "The polarisation is averaged over about 0.1 eV, and is negative since it favours the minority spin.", "This is the lowest state found from 52 collinear starts. The list's distances and energies, per Co or Ni atom, are from rougher runs with fewer k-points, on the structure relaxed from parallel spins. With the two compared states relaxed and with the full k-points, the best other state (spins opposed in none of the Co1–Ni3 pairs at 2.41 Å, none of Co5–Ni2 at 2.43 Å, none of Co2–Co3 at 2.43 Å, none of Co2–Co5 at 2.43 Å, all of Co4–Ni4 at 2.47 Å and all of Co4–Ni2 at 2.55 Å) lies 55 meV per Co or Ni atom higher. The list leaves out further states, from +92 up."]}}